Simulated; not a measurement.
{"formula": "Ti2MoB2", "space_group": "P4/mbm", "property": "optical response and colour of a metal", "method": {"name": "r²SCAN", "program": "dft", "known_error": "In our tests on 21 metals, its reflectance near 633 nm missed the measured one by 4 percentage points in the median, but by 19 to 28 in copper, TiN and AuAl₂, and in an earlier test by 38 in VN."}, "notes": ["The spectrum is that of independent particles, without local fields or spin–orbit coupling. The free electrons' damping isn't calculated, but taken as 0.1 eV. The transitions between bands are smeared by 0.1 eV, and their lifetimes, which would smooth peaks and dips, are left out.", "A reflectance is a flat surface's at normal incidence, and the colour is that of its mirror reflection in daylight. They and ε are means over polarisations. The film is free-standing and has that mean ε, and the sunlight is AM1.5G. The sphere is far smaller than the wavelength, and a value for a range is a mean over photon energy. The dip is the lowest clear local minimum from 390 to 750 nm, and its place is only rough.", "The lowest plasmon is taken as the first energy at which ε₁ rises through zero with an ε₂ under 2, or under 5 if that zero is sharp. The strongest peak of energy loss can lie far higher. Over 8 eV ε₁ often grazes zero, so the plasmon can be many eV wide, and another zero could have counted. Its energy hasn't been tested against measurement."], "structure": {"cell": {"a": 6.021, "c": 3.159}, "sites": [["Ti", "4g", 0.1828, 0.6828, 0], ["Mo", "2b", 0, 0, 0.5], ["B", "4h", 0.3946, 0.8946, 0.5]], "relaxed_in": "r²SCAN", "starting_structure": "a calculated one from the Alexandria database"}, "values": {"unscreened_plasma_energy_of_free_electrons_eV": 5.09, "least_unscreened_plasma_energy_over_polarisations_eV": 4.18, "polarisation_of_plasmon_and_onset": "along c", "lowest_plasmon_eV": 21.89, "interband_onset_eV": null, "reflectance_percent": {"450 nm": 51, "550 nm": 48, "633 nm": 50, "650 nm": 52}, "permittivity_at_633_nm": {"ε1": 3.0, "ε2": 18}, "dip_in_reflectance": {"wavelength_nm": 580, "reflectance_percent": 47}, "interband_ε2": {"0.5 eV": 39, "0.75 eV": 32, "1 eV": 28, "1.25 eV": 28, "1.5 eV": 23, "2 eV": 17, "3 eV": 17, "5 eV": 12}, "colour_CIELAB": {"L*": 75, "a*": 1, "b*": -2, "C*": 2}, "sunlight_absorbed_by_an_opaque_piece_percent": 43, "daylight_through_a_10_nm_film_percent": 23, "width_of_hyperbolic_range_eV": 0.0, "absorption_of_a_small_sphere_in_water_um2_per_um3": {"400 to 700 nm": 12, "700 to 1350 nm": 5.2}, "mean_interband_ε2_from_800_to_2500_nm": 30}, "ground_state": {"method": "r²SCAN", "program": "dft", "energy_above_hull_meV_per_atom": 21, "magnetic_order": "none"}, "notes_on_the_results": {"notes": ["The free electrons' plasma energy is 5.09 eV (4.2 across c and 6.5 along c). The plasmon is given for light polarised along c, where the crystal conducts best. That polarisation's ε₁ first rises through zero at 2.05 eV, but with an ε₂ of 13 that is too damped to count as a plasmon. The lowest zero that is sharp, or has little loss, is the plasmon at 21.89 eV.", "Up to 8 eV, the mean ε₂ of the transitions between bands has a local peak of 22 at 2.5 eV. For light polarised along c, the ε₂ of the transitions between bands is already over 1 at 0.3 eV, the lowest energy that is looked at, so no onset is given. A clear window, in which it stays under 1 just above the plasmon, is looked for only where the plasmon lies under 5 eV.", "At 633 nm, by axis, ε is 5.4 + 20i across c and −1.8 + 13i along c.", "The absorption of a small sphere of it in water has no strong, clear peak between 0.5 and 5 eV, but rises to 45 μm² per μm³ by 5 eV. The sphere's plasmon needs ε₁ near −3.5 and a small ε₂.", "From 0.89 eV to 2.04 eV, ε₁ is negative for one polarisation and positive for another, and that is the widest of several such stretches. But to count as hyperbolic it has to be larger in size than ε₂ in both, and no such range is 0.05 eV wide. Within that stretch it comes nearest at 1.65 eV, where ε is 5.9 + 24i across c and −7.1 + 18i along c."]}, "run_times": {"this_property": ["r²SCAN single point with independent-particle optics (10 atoms, 504 k-points, 252-point k-mesh for the optics, 114 bands, k·p interpolation between the k-points): 67 s on 4 vCPUs (AMD EPYC)."]}}